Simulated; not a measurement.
{"material": "amorphous Hf₃₈Zr₂₉La₂₁Mg₁₂ oxynitride with 40% N", "nominal_atomic_percent": {"Hf": 15.33, "La": 8.47, "Mg": 4.84, "N": 23.87, "O": 35.8, "Zr": 11.7}, "how_its_cells_were_made": "The learned potential PET-MAD-S 1.6 cooled 6 melts of about 101 atoms (starting temperature 4400 to 4500 K) at 97 to 99 K/ps, with its pressure corrected to DFT's, to 45% of their starting temperature, and then to 300 K in a few ps. VASP, in r²SCAN+rVV10 without spin, then relaxed each glass's atoms and volume at 0 K. Springs kept the hot anions from pairing. So fast a quench leaves more disorder than a real glass has, and the composition may really crystallise or unmix.", "cell": "Number 5 of 6. One cell's values scatter about the glass's.", "atoms_in_the_cell": {"Hf": 15, "La": 9, "Mg": 5, "N": 23, "O": 36, "Zr": 11}, "structure": {"method": "A learned potential's quench, last relaxed in r²SCAN+rVV10 by our DFT code.", "cubic_cell_side_angstrom": 11.199, "positions_angstrom": {"Hf": [[3.1, 9.4, 7.61], [0.03, 5.1, 8.64], [5.05, 2.32, 10.47], [2.42, 1.65, 8.69], [6.63, 5.58, 3.23], [10.19, 1.35, 3.79], [1.96, 0.54, 5.13], [5.74, 11.05, 1.48], [9.31, 10.82, 1.21], [3.52, 5.44, 4.58], [6.13, 5.37, 10.71], [3.33, 4.83, 9.08], [7.76, 8.49, 3.51], [5.35, 7.8, 8.99], [1.19, 6.86, 3.43]], "La": [[4.14, 7.48, 1.38], [4.44, 9.44, 4.36], [9.82, 5.6, 5.45], [11.13, 2.18, 11.12], [9.41, 1.57, 7.74], [9.85, 7.2, 0.9], [1.5, 10.32, 2.01], [10.87, 9.09, 6.31], [6.81, 1.59, 4.27]], "Mg": [[9.35, 4.5, 2.46], [7.56, 2.62, 1.39], [6.3, 7.12, 5.73], [8.68, 4.04, 10.39], [1.8, 7.56, 9.54]], "N": [[1.1, 9.08, 8.29], [5.29, 5.73, 8.77], [2.91, 5.55, 2.41], [5.07, 8.51, 6.9], [7.08, 0.44, 8.1], [1.39, 5.11, 4.86], [8.47, 6.45, 3.05], [10.12, 6.61, 7.65], [5.56, 5.31, 5.02], [7.92, 8.57, 5.55], [0.12, 5.45, 2.23], [4.58, 2.87, 8.52], [10.97, 0.71, 1.88], [3.71, 11.18, 8.28], [9.28, 0.52, 10.45], [5.45, 1.95, 1.6], [5.89, 7.62, 3.39], [3.63, 8.67, 9.54], [8.11, 5.94, 10.24], [4.01, 4.05, 11.0], [4.04, 9.96, 1.29], [7.25, 8.76, 8.76], [1.68, 3.57, 8.65]], "O": [[7.38, 10.16, 0.66], [0.14, 10.99, 4.65], [10.03, 3.43, 9.23], [9.33, 3.41, 0.86], [9.74, 10.39, 7.92], [10.96, 7.49, 4.65], [5.61, 5.16, 1.56], [9.34, 9.17, 2.4], [8.88, 1.26, 5.34], [5.75, 7.32, 10.97], [10.26, 3.37, 3.69], [3.35, 3.43, 3.82], [1.81, 3.25, 1.36], [3.0, 7.42, 4.29], [7.47, 3.7, 3.09], [7.43, 5.73, 6.91], [6.42, 10.42, 3.28], [10.88, 3.98, 6.8], [3.04, 0.16, 3.61], [8.42, 1.04, 2.53], [0.51, 0.98, 8.87], [1.33, 8.01, 1.78], [2.85, 6.32, 10.69], [0.91, 2.27, 4.77], [6.86, 3.34, 10.68], [2.63, 1.81, 6.6], [1.56, 10.47, 10.88], [5.59, 11.14, 5.79], [2.34, 9.88, 5.81], [6.32, 2.69, 6.33], [1.81, 6.07, 8.27], [10.17, 9.23, 11.02], [3.12, 1.42, 10.56], [3.54, 4.67, 6.63], [0.14, 5.85, 10.56], [5.61, 0.23, 10.53]], "Zr": [[5.32, 1.2, 7.42], [5.63, 4.47, 6.94], [1.67, 5.24, 0.74], [6.88, 9.74, 6.87], [8.29, 6.83, 8.41], [3.57, 10.51, 10.49], [1.11, 3.77, 3.3], [4.08, 3.59, 1.86], [11.13, 10.24, 9.5], [1.65, 3.67, 6.4], [7.61, 10.62, 9.83]]}}, "density": {"method": "The volume that VASP's r²SCAN+rVV10 gave after the learned potential's quench.", "known_error": "It was 4% from the measured density (root mean square) in 45 oxide glasses and dense films.", "g_per_cm3": 7.04}, "thermal_conductivity": {"method": "Calculated by the harmonic theory of Allen and Feldman, in r²SCAN+rVV10 without spin, by our plane-wave PAW DFT code. That relaxed the cell's atoms again at its volume, to 0.003 eV/Å, and found its force constants by perturbation theory, at 500 eV and Γ. They were interpolated to 4×4×4 wavevectors, with the long-ranged forces of the Born charges. A mode's diffusivity sums its couplings to the others by the heat flux, and we gave that sum's delta function a Gaussian's standard deviation of 1.1 meV, which is four spacings of the lower half of the modes. The modes have Bose–Einstein statistics, and the structure is frozen at every temperature. Anharmonicity, the long free paths of sound waves, any electrons' heat and a film's interfaces are left out.", "known_error": "It usually reads low, and it failed its check on films. For about 55 bulk oxide glasses at room temperature, it gave a median 0.8 of the measured value, and 0.65 to 1.1 for eight in ten. About a quarter of those were measured as diffusivities, which we multiplied by our own heat capacities. For 19 oxide and nitride films the median was 0.8 too, but that range was 0.5 to 1.6, and it predicted the changes between one laboratory's films no better than assuming none. In–Zn and In–Ga–Zn oxides read 0.45 to 0.75, and no oxide of Hf or Zr could be checked. Other temperatures are nearly unchecked, and the cold values can be much lower still, as Si₃N₄'s was at 100 K.", "at_300_k_w_per_m_k": 0.723, "along_x_y_and_z_at_300_k_w_per_m_k": [0.712, 0.696, 0.762], "by_temperature_w_per_m_k": {"100 K": 0.357, "150 K": 0.492, "200 K": 0.595, "250 K": 0.67, "300 K": 0.723, "400 K": 0.789, "500 K": 0.825, "600 K": 0.847}}, "dielectric_response": {"method": "Perturbation theory in r²SCAN+rVV10 by our DFT code, on a shifted 2×2×2 mesh, with the ions' part from the harmonic modes at Γ. One soft mode can dominate that part in a cell.", "known_error": "These weren't themselves checked against measurements. In 356 oxide cells both constants were a median 2% above those of a method in VASP, whose static constant erred by about 25% against measured oxides. That one was 1.6 to 1.8 times too high for five of nine films with much La or Zr, and only 0.4 to 0.6 of the four highest measured constants, those of Nb₂O₅, SrTa₂O₆, LaLuO₃ and a bismuth borate.", "electronic_dielectric_constant": 5.35, "static_dielectric_constant": 24.8, "mean_born_charges_e": {"Hf": 4.55, "La": 4.3, "Mg": 2.02, "N": -3.23, "O": -2.61, "Zr": 4.64}}, "run_times": ["r²SCAN+rVV10 relaxation, perturbation theory with a field and Allen–Feldman sums in our DFT code (99 atoms): 783 s on 16 vCPUs (AMD EPYC)."]}